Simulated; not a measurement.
{"formula": "V2Ru3In", "space_group": "P4/mmm", "property": "Mössbauer parameters", "of": {"nucleus": "99Ru"}, "method": {"name": "r²SCAN", "program": "dft", "known_error": "In our tests its isomer shifts missed 11 measured ones by 0.06 mm/s on average, of a range of 1.9."}, "notes": ["The parameters are for atoms at rest. Velocities are for the γ ray of 89.4 keV. The coupling is eQVzz, for the excited level's tabulated quadrupole moment Q of +231 mb (Stone, IAEA, INDC(NDS)-0833, 2021). A site's number counts its element's sites in the structure's order.", "The hyperfine field rests on the calculated magnetic order, leaves out its orbital and dipolar parts, which can be as large, and isn't given as a value. In our tests on two oxides, with parallel spins, it was 0.9 and 2.9 times the measured one.", "The isomer shift is against Ru metal, from the density at the nucleus by a straight line that is fitted to the measured shifts of 11 sites. Four of those are complex ions, which we calculated in salts of our own choice. We haven't compared this nucleus's calculated couplings with measured ones.", "Spin–orbit coupling is left out, which can move the gradients at and beside In. In our tests it moved some heavy elements' by next to nothing, and Bi's in Bi₂Se₃ by over half.", "The gradients are those of the magnetic state, whose order, uneven filling of the orbitals or slight distortion can give a site a gradient or an asymmetry that the structure's symmetry forbids."], "caution": "The crystal's structure or ground state is in some doubt; see the notes after the results.", "structure": {"cell": {"a": 3.012, "c": 9.566}, "sites": [["V", "2g", 0, 0, 0.1598], ["Ru", "1c", 0.5, 0.5, 0], ["Ru", "2h", 0.5, 0.5, 0.2994], ["In", "1b", 0, 0, 0.5]], "relaxed_in": "r²SCAN", "starting_structure": "a calculated one from the Alexandria database"}, "values": {"sites": {"Ru1": {"isomer_shift_mm_per_s": 0.04, "quadrupole_coupling_mm_per_s": -0.11, "Vzz_1e21_V_per_m2": -1.44, "asymmetry": 0, "Vzz_axis": "along c (towards a neighbouring Ru)", "contact_hyperfine_field_T": null}, "Ru2": {"isomer_shift_mm_per_s": -0.22, "quadrupole_coupling_mm_per_s": -0.04, "Vzz_1e21_V_per_m2": -0.51, "asymmetry": 0, "Vzz_axis": "along c", "contact_hyperfine_field_T": null}}, "mean_isomer_shift_mm_per_s": -0.13}, "ground_state": {"method": "r²SCAN", "program": "dft", "energy_above_hull_meV_per_atom": 0, "magnetic_order": "ferromagnetic", "kind_of_order_is_decided_in_this_method": false}, "notes_on_the_results": {"notes": ["At Ru1 the calculation gives a contact hyperfine field of −4.0 T, counted as positive along the crystal's net spin moment.", "At Ru2 the calculation gives a contact hyperfine field of −0.5 T, counted as positive along the crystal's net spin moment.", "By Löwdin's projections, Ru1's d orbitals hold 7.33 electrons, and dxy + dx²−y² − (dxz + dyz)/2 − dz² is +0.03, with z along the axis of Vzz; Ru2's d orbitals hold 7.44 electrons, and dxy + dx²−y² − (dxz + dyz)/2 − dz² is −0.07, with z along the axis of Vzz. These counts move charge from anions to cations, so they compare only between sites with like neighbours, and to about 0.03 electron. A positive imbalance makes Vzz more positive, but uneven p orbitals, which aren't counted, often outweigh it.", "The remaining notes are on the crystal's structure and ground state.", "The magnetic order is undecided, since the lowest states are too close to rank with confidence. DFT often gives a metal weak moments that the real one lacks, so this one's may not be real."]}, "run_times": {"this_property": ["r²SCAN single point with electric field gradients, 2 runs (6 atoms, spin-polarised): 35 s (2,250 k-points) and 55 s (4,332 k-points) on 16 vCPUs (AMD EPYC).", "r²SCAN single point (6 atoms, 1,024 k-points, spin-polarised): 66 s on 4 vCPUs (AMD EPYC).", "Together these used 28 vCPU-minutes."]}}